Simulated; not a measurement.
{"formula": "RbNpWO6", "space_group": "Imma", "property": "Bader charges", "method": {"name": "r²SCAN+U (U = 1 eV on Np and 3 eV on W), with Bader's analysis of the density", "program": "our DFT code", "known_error": "In our tests on over 100 crystals, our DFT code's and VASP's mean charges of an element differed by 0.01 e in the median, and by about 0.3 e at most, in perchlorates, where our DFT code's match a calculation with all the electrons."}, "notes": ["Sites are numbered by element in the order of the structure's list, and are given only where an element's atoms differ by 0.05 e or more.", "A Bader charge is not an oxidation state: in a salt it's usually smaller, and in an alloy it also counts how the atoms share the space.", "Our own script averages the atoms' charges, and gives any maximum of the density on a bond between two like atoms of a non-metal or metalloid to those atoms.", "The values leave out spin–orbit coupling.", "The remaining notes are on the crystal's structure and ground state.", "The ground state's moments on neptunium are the spins alone, without the orbital moments that spin–orbit coupling brings. The real moments on neptunium, and their order, may be quite different, or they may vanish.", "With spin–orbit coupling a gap in r²SCAN+U is usually too narrow, so it needn't be nearer the real one than the gap without.", "r²SCAN+U can choose the wrong magnetic order, or give one to a crystal that really has none."], "caution": "The crystal's structure or ground state is in some doubt; see the notes after the results.", "structure": {"cell": {"a": 7.407, "b": 7.807, "c": 10.776}, "sites": [["Rb", "4e", 0, 0.25, 0.6], ["Np", "4a", 0, 0, 0], ["W", "4c", 0.25, 0.25, 0.25], ["O", "4e", 0, 0.25, 0.2959], ["O", "4e", 0, 0.25, 0.9277], ["O", "16j", 0.2057, 0.0769, 0.129]], "relaxed_in": "r²SCAN+U (U = 1 eV on Np and 3 eV on W)", "starting_structure": "a calculated one from the Alexandria database"}, "values": {"mean_charges_e": {"Rb": 0.93, "Np": 2.78, "W": 3.26, "O": -1.16}, "charges_of_unlike_sites_e": {"O1": -1.19, "O2": -1.12, "O3": -1.17}, "mean_basin_volumes_Å3": {"Rb": 31.5, "Np": 15.2, "W": 8.5, "O": 16.4}}, "ground_state": {"method": "r²SCAN+U", "program": "our DFT code", "energy_above_hull_meV_per_atom": 70, "magnetic_order": "antiferromagnetic"}, "notes_on_the_results": {"notes": ["The remaining notes are on the crystal's structure and ground state.", "The ground state's band edges weren't searched for again with spin–orbit coupling, so its gap with that may be too wide."]}, "run_times": {"this_property": ["Our DFT code, r²SCAN+U single point with Bader charges (36 atoms, 64 k-points, spin-polarised): 1.9 min on 16 vCPUs (Intel Xeon)."]}}